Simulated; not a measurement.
{"formula": "Y3Sc3NiTe2", "space_group": "P-62m", "property": "surface energy and work function", "of": {"face": "(0 0 0 1)", "terminations": ["Sc3Te2, with Y3Ni at 1.98 Å beneath it as cut", "Y3Ni, with Sc3Te2 at 1.98 Å beneath it as cut"]}, "method": {"name": "r²SCAN on a slab", "program": "dft", "known_error": "In our r²SCAN tests on four faces of Fe and Ni, work functions were 0.25 to 1.0 eV too low, and Fe's mean surface energy matched measurement; other magnets' are untested."}, "notes": ["The slab was started in the crystal's magnetic order, and no other was tried at the face.", "The surface stress is rough: in our test on one face of a metal, it went from 0.8 to 1.9 N/m with the mesh and the thickness.", "The cut breaks 16.4 Y–Sc (3.36 to 3.64 Å), 10.9 Y–Te (3.16 Å) and 5.5 Sc–Ni (2.69 Å) bonds per nm², for the two new faces together.", "The slab's two sides differ, so its energy and stress are their means, and any pair of numbers is in the order of the terminations.", "The slab is bare and stoichiometric. A learned potential (PET-OMat) chose its cut and starting positions, from which r²SCAN relaxed it, with its middle held. A reconstruction may have been missed, and no other thickness was tried.", "The values leave out spin–orbit coupling."], "caution": "The crystal's structure or ground state is in some doubt; see the notes after the results.", "values": {"mean_surface_energy_J_per_m2": 1.08, "work_function_eV": [3.36, 3.37], "mean_tensile_surface_stress_averaged_over_directions_N_per_m": 1.5, "outer_atoms_move_out_from_slab_middle_A": [{"Sc": -0.24, "Te": 0.1}, {"Y": 0.04, "Ni": -0.29}]}, "structure": {"cell": {"a": 7.972, "c": 3.969}, "sites": [["Y", "3f", 0.3905, 0, 0], ["Sc", "3g", 0.7726, 0, 0.5], ["Ni", "1a", 0, 0, 0], ["Te", "2d", "1/3", "2/3", 0.5]], "relaxed_in": "r²SCAN", "starting_structure": "a calculated one from the Open Quantum Materials Database", "slab": {"atoms": 27, "thickness_A": 11.9, "surface_cell": {"a": 7.97, "b": 7.97, "gamma": 120.0}}}, "ground_state": {"method": "r²SCAN", "program": "dft", "energy_above_hull_meV_per_atom": 10, "magnetic_order": "ferromagnetic", "kind_of_order_is_decided_in_this_method": false}, "notes_on_the_results": {"notes": ["The remaining notes are on the crystal's structure and ground state.", "The magnetic order is undecided, since the lowest states are too close to rank with confidence. DFT often gives a metal weak moments that the real one lacks, so this one's may not be real."]}, "run_times": {"this_property": ["The learned potential PET-OMat, first guess at the structure, which DFT may not use (9 atoms): 12 s on 4 vCPUs (AMD EPYC).", "The learned potential PET-OMat, screening and relaxations of candidate slabs, 3 runs (at most 96 atoms): from 19 s (1 face) to 2.6 min (9 faces) on 16 vCPUs (AMD EPYC), summing to 4.1 min.", "r²SCAN relaxation in a fixed cell, 4 runs (spin-polarised, cell with vacuum): from 2.1 min (27 atoms, 30 k-points, 5 steps) to 6.7 min (18 atoms, 50 k-points, 9 steps) on 16 vCPUs, summing to 16 min.", "r²SCAN single point, 10 runs (spin-polarised): from 33 s (9 atoms, 833 k-points) to 8.6 min (18 atoms, 98 k-points, cell with vacuum) on 16 vCPUs, summing to 37 min.", "Together these used 15 vCPU-hours.", "These runs were for 4 cuts of its faces together."]}}